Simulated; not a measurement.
{"formula": "Cs3As2Br6Cl3", "space_group": "P-3m1", "property": "band gap", "method": {"name": "HSE06, without phonons or spin–orbit coupling, but for the values that name the coupling", "program": "dft", "known_error": "In our tests on 150 semiconductors to which it gave 1 to 4 eV, HSE06 missed the measured gap by 0.3 eV on average, and was up to about 1 eV too narrow in ionic ones."}, "values": {"band_gap_eV": 2.71, "gap_type": "direct", "valence_top_at": "Γ", "conduction_bottom_at": "Γ", "least_direct_gap_eV": 2.71, "band_gap_with_spin_orbit_eV": 2.68}, "structure": {"cell": {"a": 7.512, "c": 9.15}, "sites": [["Cs", "1a", 0, 0, 0], ["Cs", "2d", "1/3", "2/3", 0.3143], ["As", "2d", "1/3", "2/3", 0.8197], ["Br", "6i", 0.1728, 0.8272, 0.6708], ["Cl", "3e", 0.5, 0, 0]], "relaxed_in": "r²SCAN+rVV10", "starting_structure": "a calculated one, made by putting other elements into a structure from the Materials Project or the Crystallography Open Database and relaxing it with the learned potential PET-OMat"}, "ground_state": {"method": "r²SCAN+rVV10", "program": "dft", "energy_above_hull_meV_per_atom": 2, "band_gap_eV": 2.22, "magnetic_order": "none"}, "notes_on_the_results": {"notes": ["The gap with spin–orbit coupling is HSE06's, less the 0.03 eV that the coupling takes from the gap in r²SCAN on this structure."]}, "run_times": {"this_property": ["HSE06 single point with band energies (14 atoms, 18 k-points, bands at 3 k-points): 12 s on 16 vCPUs (AMD EPYC).", "r²SCAN single point, 2 runs (14 atoms): 9 s (18 k-points) and 29 s (100 k-points) on 4 vCPUs (Intel Xeon).", "r²SCAN single point with band energies, 2 runs (14 atoms, 18 k-points): 16 s (bands at 24 k-points) and 16 s (bands at 15 k-points) on 4 vCPUs (Intel Xeon).", "r²SCAN+SOC single point with band energies (14 atoms, 18 k-points, with a search for the band edges over many further k-points): 9 s on 16 vCPUs (AMD EPYC).", "Together these used 10 vCPU-minutes.", "Of these, the runs added for a study of the band edges with spin–orbit coupling (methods run: r²SCAN, r²SCAN+SOC) used 7.1 vCPU-minutes.", "A calculation may also rest on runs that weren't added for it."]}}